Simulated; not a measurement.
{"formula": "La5Al2Te2", "space_group": "Cmce", "property": "plasma frequency and Fermi velocity", "method": {"name": "r²SCAN+rVV10", "program": "The DFT code and BoltzTraP2 26.3.1", "known_error": "In our tests on 28 metals, its plasma frequencies missed the measured ones by 13% in the median and were mostly too high, most of all in the magnets Fe and FeSn, at 1.7 and 2.6 times the measured."}, "notes": ["BoltzTraP2 interpolated the bands from 1128 irreducible k-points. The sums over the Fermi surface are at 300 K, without spin–orbit coupling. The plasma frequency is Drude's, unscreened. All electrons are taken to have one mean free path λ, which isn't calculated. Correlations that make electrons heavier are left out.", "These are the figures of the magnetic order that is given, and can change much with that order.", "The remaining notes are on the crystal's structure and ground state.", "r²SCAN+rVV10 can give a metal moments that are too large, or that the real one lacks, and can choose the wrong order."], "caution": "The crystal's structure or ground state is in some doubt; see the notes after the results.", "values": {"plasma_frequency_eV": 1.59, "rms_fermi_velocity_1e5_m_per_s": 2.15, "resistivity_times_mean_free_path_1e-16_ohm_m2": 45.1, "lowest_plasma_frequency_eV": 1.37, "highest_plasma_frequency_eV": 1.77, "resistivity_times_mean_free_path_along_best_axis_1e-16_ohm_m2": 38.6, "resistivity_times_mean_free_path_along_worst_axis_1e-16_ohm_m2": 58.2, "spin_polarisation_of_current_percent": 19}, "structure": {"cell": {"a": 16.28, "b": 8.432, "c": 8.386}, "sites": [["La", "4a", 0, 0, 0], ["La", "16g", 0.1322, 0.1736, 0.3291], ["Al", "8f", 0, 0.1146, 0.6142], ["Te", "8d", 0.2045, 0, 0]], "relaxed_in": "r²SCAN+rVV10", "starting_structure": "a calculated one from the Alexandria database"}, "ground_state": {"method": "r²SCAN+rVV10", "program": "dft", "energy_above_hull_meV_per_atom": 21, "magnetic_order": "ferromagnetic", "kind_of_order_is_decided_in_this_method": false}, "notes_on_the_results": {"notes": ["The plasma frequency is 1.77 eV along c, 1.61 along b and 1.37 along a, with a root mean square of 1.59.", "The resistivity times λ is 38.6 × 10⁻¹⁶ Ω m² along c, 42.8 along b and 58.2 along a, with a harmonic mean of 45.1.", "The mean plasma frequency is 1.23 eV for the majority spin and 1.02 eV for the minority spin, which add in squares. In these sums the two spins have 0.40 and 0.28 states per eV and atom, with root-mean-square velocities of 2.15 and 2.14 × 10⁵ m/s. With one relaxation time, the current's spin polarisation is 19%, in favour of the majority spin.", "The remaining notes are on the crystal's structure and ground state.", "The magnetic order is undecided, since the lowest states are too close to rank with confidence."]}, "run_times": {"this_property": ["r²SCAN+rVV10 single point with band energies, 10 runs (18 atoms, 144 k-points, spin-polarised): from 85 s (bands at 69 k-points) to 3.6 min (bands at 564 k-points) on 16 vCPUs (AMD EPYC), summing to 25 min.", "BoltzTraP2, band interpolation and Boltzmann transport, 5 runs (18 atoms): from 5 s (22 bands, 32 irreducible k-points) to 17 s (23 bands, 1,128 irreducible k-points) on 4 vCPUs (AMD EPYC), summing to 39 s.", "Together these used 6.7 vCPU-hours."]}}